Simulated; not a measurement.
{"formula": "Sr3Mg4In2", "space_group": "C2/m", "property": "orbital make-up of the electronic states", "method": {"name": "r²SCAN, with Löwdin's projections of the states", "program": "our DFT code", "known_error": "In our tests on 61 crystals, our DFT code and VASP agreed within 0.05 eV on a centre and 1 point on a share nine times in ten, but another choice of orbitals often changes a share by 10 to 60% of itself, and typically moves a centre by 0.1 eV, or by 0.3 for an early metal's d and 0.7 for a metal's p."}, "notes": ["Our DFT code projects the states on free atoms' orbitals, made orthogonal by Löwdin's method, and our own script averages over energy, so counts and shares are approximate.", "A shell's centre is the mean energy of the middle 80% of its filled states, over all its element's atoms, and its marks are the means around their 10% and 90% points. Its count includes its share of the bonds, so a formally empty shell has one too.", "Energies are from the Fermi level, and states are counted down to −17 eV. A shell may have gaps between its marks, so its centre is a mean and needn't be a level. Weight in a distant band can pull a mark far out, and the centre too.", "Densities of states are of both spins, and are converged to about 5%, except beside narrow peaks and in dips. Those at the Fermi level are averaged over about 0.1 eV, so beside a steep edge they take in its tail.", "The rest of the states lies in shells that aren't named, such as most elements' outer s, or in no orbital, as between the atoms. Most metals' empty p shells aren't projected on, so their neighbours' counts and shares take in part of that weight.", "The empty d shell of Sr is projected on for the shares, and not for the counts.", "The d shell of Sr is wide enough to take in part of the neighbours' states, so its weight at the Fermi level can be too high.", "These states are calculated without spin–orbit coupling, which would split In 5p."], "values": {"filled_shells": {"In 5s": {"electrons_per_atom": 1.7, "centre_eV": -5.24, "lower_mark_eV": -6.2, "upper_mark_eV": -2.4}, "In 5p": {"electrons_per_atom": 3.7, "centre_eV": -1.27, "lower_mark_eV": -3.1, "upper_mark_eV": -0.3}}, "states_at_the_fermi_level_per_eV_per_atom": 0.48, "mean_states_per_eV_per_atom_in_ranges_from_the_fermi_level": {"−1.5 to 0 eV": 0.61, "−0.3 to 0 eV": 0.54, "0 to 0.3 eV": 0.46, "0 to 1.5 eV": 0.51}, "shares_at_the_fermi_level_percent": {"Sr 4d": 43, "In 5p": 33, "In 5s": 1, "the rest": 24}, "states_at_the_fermi_level_per_eV_per_atom_of_its_element": {"Sr 4d": 0.62, "In 5s": 0.016, "In 5p": 0.72}}, "structure": {"cell": {"a": 12.056, "b": 5.212, "c": 9.93, "beta": 115.34}, "sites": [["Sr", "2a", 0, 0, 0], ["Sr", "4i", 0.3345, 0, 0.3362], ["Mg", "4i", 0.0656, 0, 0.3927], ["Mg", "4i", 0.2951, 0, 0.9545], ["In", "4i", 0.3934, 0, 0.7264]], "relaxed_in": "r²SCAN", "starting_structure": "a calculated one from the Alexandria database"}, "ground_state": {"method": "r²SCAN", "program": "our DFT code", "energy_above_hull_meV_per_atom": 62, "magnetic_order": "none"}, "notes_on_the_results": {"notes": ["Within 1.5 eV of the Fermi level the density of states, per eV and atom and averaged over about 0.1 eV, is highest (1.00) at −0.50 eV. It stays above half of that from −1.08 to −0.12 eV. Within 1.5 eV of the Fermi level it is lowest (0.36) at the lower end of that range."]}, "run_times": {"this_property": ["Our DFT code, r²SCAN single point with density of states, 2 runs (9 atoms, 8×8×8 k-mesh, 15×15×15 k-mesh for the density of states): 87 to 94 s each on 16 vCPUs (AMD EPYC).", "Of these, the runs added for the analysis of the shells (methods run: r²SCAN) used 23 vCPU-minutes.", "Of these, the runs added for the analysis of the Fermi level (methods run: r²SCAN) used 25 vCPU-minutes.", "A calculation may also rest on runs that weren't added for it."]}}